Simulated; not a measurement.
{"material": "amorphous SiO₂/largely crystalline HfO₂ with an oxide layer of 75% Na and 25% Tb", "family": "dipole layers between amorphous silica and largely crystalline hafnia", "design": {"dopant": "Na", "codopant": "Tb", "share": 25}, "added_cations_1e14_per_cm2": {"Na": 5.44, "Tb": 1.81}, "method": "Learned potentials made this structure. NEP89 quenched the two films, and PET-MAD relaxed them, and then, with every mass set to 25 u, melted the middle of the stack at 5000 K, held it at 3200 K for 4.5 ps, cooled it to 1400 K in 9 ps and then to 100 K, and relaxed it. r²SCAN in our DFT code at 500 eV (PAW, Γ point, dipole correction) then relaxed it for up to 12 steps, towards 0.12 eV/Å. Atoms tagged 0 stayed where the potentials put them, and those tagged 2 moved as one body. The undoped stacks' and crystalline oxides' values were calculated beforehand in our DFT code, with the same PAW files. A threshold shift is the vacuum step of a blank, which is the same stack with a layer of HfO₂, less this stack's. The learned potential is poor for open 4f shells, so it melted Y in place of Tb, and only the DFT relaxation tells the two apart. There Tb is trivalent, with its 4f electrons held in the core, so their levels are left out of the gap.", "check_against_measurements": "This method missed its check: for six elements, differences between mean shifts were 0.32 V off, where 0.25 was allowed and predicting no change gives 0.44. That supports a large change's direction, and not its size. The other quantities are unchecked. No measured shift was compared for Na. No measured shift was compared for Tb.", "limits": "There is no silicon channel, gate metal or fixed charge, and the layer was put at the interface by hand. The potentials have no explicit long-range electrostatics. PET-MAD's energies favour large dipoles more than r²SCAN's do, so it probably exaggerates differences between layers. The slab's free faces can set its gap. The melt's height is fixed by an assumed volume for each oxide, which the added thickness mostly repeats.", "note": "This is one small glass. Its step scatters from glass to glass by 0.6 to 1.2 V, depending on the layer, so only the mean of many is a prediction. A state's shares are as our DFT code divides it among the atoms, and another division would give other shares.", "caution": "Some of these results are doubtful; see the notes after them.", "zero_of_the_shifts": "The blank only adds HfO₂ to HfO₂, which should shift nothing, yet its vacuum step lies 0.26 ± 0.05 V from that of the stack with no layer, for an unknown cause. So the zero of these shifts is unsure by about that much, and those from the blank were mostly more negative than the measured ones.", "threshold_shift_of_all_cells_V": {"mean": -1.317, "standard_error": 0.083, "cells": 126, "mean_from_the_stack_with_no_layer": -1.059}, "r2SCAN": {"vacuum_step_hafnia_less_silica_eV": -0.224, "slab_gap_eV": 4.164, "highest_filled_state_shares": {"Si": 0.01, "O": 0.95, "Hf": 0.03, "Na": 0.01, "Tb": 0.0}, "lowest_empty_state_shares": {"Si": 0.1, "O": 0.59, "Hf": 0.19, "Na": 0.1, "Tb": 0.02}, "threshold_shift_V": -1.377, "largest_force_left_eV_per_angstrom": 1.036, "dopants": {"Na": {"effective_coordination_number": 4.12, "oxygen_bond_angstrom": 2.367, "share_of_its_oxygens_on_Si": 0.54, "share_of_its_oxygens_on_Hf": 0.46}, "Tb": {"effective_coordination_number": 5.24, "oxygen_bond_angstrom": 2.295, "share_of_its_oxygens_on_Si": 0.45, "share_of_its_oxygens_on_Hf": 0.55}}, "Si_O_Si_bridges": 44, "oxygens_on_one_Si": 8, "O_O_bonds": 0}, "structure_from_the_learned_potentials": {"cell_angstrom": [10.5, 10.5, 28.0], "elements": "Si Si Si Si O Si O O O O O O O O Si O Si O O O O Si Si O Si O Si Si O Si O Si O O Si O O Si Si O Si O O O Si O Si O O O O O O O O Si O O O Si O O O O O O Si O O O Si O O O O Hf Hf Hf O O Hf O Hf O Hf O O Hf O O Hf Hf O O Hf Hf O O Hf Hf O O O O Hf O O Hf O Hf O O Hf O O O O O O O Hf O O O O Hf Hf O O O O O Hf Hf O O O O O O O O Hf Hf O O Na Tb Na Na Na O O Na O Tb Na O", "tags": "10110101010010101001100110010000001010010001110011011111001011010101111012222222211112211112212111111122111221212121221211121121221112221212222211111111111111", "positions_angstrom": [[3.174, 10.486, 11.533], [0.029, 0.477, 6.016], [5.557, 1.86, 11.67], [1.225, 0.933, 9.535], [0.359, 4.674, 5.377], [9.727, 2.832, 10.793], [9.82, 3.483, 7.399], [6.644, 0.739, 11.121], [0.684, 6.24, 7.587], [4.419, 10.385, 15.484], [0.181, 1.954, 5.365], [3.672, 9.9, 7.669], [9.557, 7.718, 9.798], [10.15, 7.222, 5.388], [4.407, 3.889, 9.348], [7.643, 7.976, 5.466], [10.204, 6.46, 8.936], [6.54, 6.491, 7.264], [8.519, 3.264, 5.096], [5.987, 10.205, 8.86], [3.169, 6.565, 14.406], [5.299, 6.483, 8.276], [2.772, 0.63, 7.067], [6.112, 2.494, 13.014], [7.064, 10.069, 10.065], [7.267, 3.893, 7.319], [9.726, 9.904, 8.537], [1.654, 4.865, 10.75], [4.418, 3.445, 7.768], [9.18, 8.419, 5.893], [9.658, 9.838, 5.217], [4.358, 3.107, 6.198], [4.987, 6.878, 5.186], [2.139, 1.494, 8.295], [2.962, 5.302, 15.454], [1.559, 10.446, 6.225], [4.267, 0.989, 12.165], [0.732, 6.16, 5.957], [6.57, 6.749, 5.676], [5.019, 7.872, 8.991], [3.713, 6.039, 5.848], [9.44, 8.628, 7.512], [3.912, 6.239, 7.452], [5.151, 2.873, 10.405], [4.579, 9.415, 8.913], [2.592, 9.519, 12.652], [8.556, 4.02, 8.274], [9.779, 0.637, 7.461], [7.163, 8.61, 10.763], [0.498, 3.812, 11.084], [2.232, 6.563, 5.455], [10.402, 1.767, 9.786], [5.361, 5.262, 9.369], [8.321, 6.438, 11.855], [8.495, 3.403, 9.77], [8.617, 7.846, 11.217], [7.074, 5.351, 5.026], [8.817, 5.601, 8.597], [1.546, 4.845, 14.707], [9.993, 3.36, 5.788], [0.872, 6.015, 9.97], [3.827, 9.666, 10.307], [3.708, 4.437, 5.5], [0.706, 9.905, 9.219], [3.584, 1.677, 6.109], [2.22, 5.48, 12.146], [7.146, 3.866, 5.694], [2.923, 4.235, 9.914], [0.687, 7.215, 13.614], [8.53, 10.35, 9.498], [1.76, 6.08, 13.577], [5.812, 2.971, 5.464], [9.675, 0.434, 17.372], [0.794, 6.656, 22.922], [7.798, 6.656, 22.914], [4.297, 0.037, 21.444], [6.046, 2.701, 22.544], [7.797, 0.039, 21.446], [6.047, 4.172, 21.152], [9.549, 6.7, 20.959], [9.546, 2.701, 22.551], [10.014, 2.864, 16.977], [2.622, 6.978, 18.767], [0.797, 0.324, 19.364], [0.809, 9.507, 17.815], [6.048, 6.7, 20.959], [9.547, 4.172, 21.16], [4.425, 4.098, 17.57], [5.912, 5.428, 17.307], [4.174, 5.526, 19.271], [7.971, 9.697, 17.471], [7.797, 5.287, 21.441], [7.793, 3.849, 22.972], [7.518, 7.938, 18.313], [0.797, 5.289, 21.447], [0.806, 4.283, 17.669], [4.359, 2.791, 19.162], [0.738, 2.911, 19.206], [9.387, 1.49, 15.583], [2.522, 1.764, 18.904], [2.511, 3.139, 17.354], [7.76, 2.701, 18.776], [2.543, 1.452, 20.962], [2.546, 9.425, 21.16], [9.519, 1.819, 18.909], [6.068, 10.463, 17.534], [2.428, 8.429, 17.204], [0.795, 0.039, 21.447], [6.048, 1.449, 20.961], [6.069, 6.632, 18.829], [2.543, 6.703, 20.963], [7.864, 0.066, 15.539], [4.297, 5.288, 21.443], [0.972, 5.548, 19.256], [4.298, 6.654, 22.917], [0.267, 0.594, 14.497], [9.546, 9.423, 21.155], [4.298, 3.846, 22.97], [2.341, 0.459, 17.321], [6.048, 9.421, 21.155], [6.06, 1.597, 18.825], [7.937, 0.205, 19.278], [9.669, 8.443, 17.254], [0.796, 1.406, 22.922], [7.86, 5.655, 19.361], [9.478, 6.868, 18.706], [2.546, 2.701, 22.547], [4.145, 0.282, 19.224], [7.795, 9.098, 22.972], [0.794, 9.099, 22.972], [0.833, 8.026, 19.152], [4.103, 4.212, 15.49], [4.065, 9.772, 17.375], [2.545, 7.951, 22.548], [4.297, 9.096, 22.971], [0.797, 3.849, 22.974], [2.016, 0.941, 10.932], [7.797, 1.406, 22.921], [4.511, 7.996, 18.473], [4.296, 1.404, 22.916], [2.547, 4.174, 21.158], [9.546, 1.452, 20.965], [6.047, 7.95, 22.544], [9.546, 7.95, 22.545], [9.076, 2.438, 12.151], [9.798, 5.591, 17.277], [7.134, 5.098, 10.707], [0.528, 9.294, 13.279], [4.073, 8.629, 14.075], [8.103, 4.07, 13.332], [7.872, 4.226, 17.025], [2.602, 5.676, 17.038], [9.321, 9.036, 12.094], [8.286, 0.516, 12.657], [7.952, 2.698, 15.08], [6.078, 1.511, 15.162], [2.434, 1.52, 15.277], [5.65, 2.563, 17.015]]}, "structure_after_r2SCAN": {"cell_angstrom": [10.5, 10.5, 28.0], "elements": "Si Si Si Si O Si O O O O O O O O Si O Si O O O O Si Si O Si O Si Si O Si O Si O O Si O O Si Si O Si O O O Si O Si O O O O O O O O Si O O O Si O O O O O O Si O O O Si O O O O Hf Hf Hf O O Hf O Hf O Hf O O Hf O O Hf Hf O O Hf Hf O O Hf Hf O O O O Hf O O Hf O Hf O O Hf O O O O O O O Hf O O O O Hf Hf O O O O O Hf Hf O O O O O O O O Hf Hf O O Na Tb Na Na Na O O Na O Tb Na O", "tags": "10110101010010101001100110010000001010010001110011011111001011010101111012222222211112211112212111111122111221212121221211121121221112221212222211111111111111", "positions_angstrom": [[3.244, 10.589, 11.535], [0.029, 0.477, 6.016], [5.635, 1.937, 11.507], [1.243, 0.944, 9.538], [0.359, 4.674, 5.377], [9.67, 2.769, 10.811], [9.82, 3.483, 7.399], [6.644, 0.726, 11.077], [0.684, 6.24, 7.587], [6.184, 10.995, 14.603], [0.181, 1.954, 5.365], [3.672, 9.9, 7.669], [9.67, 7.748, 9.771], [10.15, 7.222, 5.388], [4.388, 3.895, 9.309], [7.643, 7.976, 5.466], [10.198, 6.431, 8.921], [6.54, 6.491, 7.264], [8.519, 3.264, 5.096], [6.108, 10.066, 8.806], [3.937, 7.119, 13.398], [5.299, 6.483, 8.276], [2.772, 0.63, 7.067], [6.199, 2.901, 12.634], [7.124, 10.056, 10.061], [7.267, 3.893, 7.319], [9.726, 9.904, 8.537], [1.632, 4.728, 10.725], [4.418, 3.445, 7.768], [9.18, 8.419, 5.893], [9.658, 9.838, 5.217], [4.358, 3.107, 6.198], [4.987, 6.878, 5.186], [2.139, 1.494, 8.295], [4.364, 6.107, 14.634], [1.559, 10.446, 6.225], [4.328, 1.166, 12.108], [0.732, 6.16, 5.957], [6.57, 6.749, 5.676], [4.961, 7.864, 9.015], [3.713, 6.039, 5.848], [9.44, 8.628, 7.512], [3.912, 6.239, 7.452], [5.169, 2.808, 10.206], [4.62, 9.432, 8.897], [2.828, 9.54, 12.626], [8.556, 4.02, 8.274], [9.779, 0.637, 7.461], [7.374, 8.703, 10.9], [0.43, 3.771, 11.321], [2.232, 6.563, 5.455], [10.481, 1.88, 9.742], [5.324, 5.275, 9.403], [8.502, 6.455, 11.815], [8.498, 3.414, 9.79], [8.855, 7.876, 11.253], [7.074, 5.351, 5.026], [8.817, 5.601, 8.597], [2.865, 5.35, 14.49], [9.993, 3.36, 5.788], [0.777, 5.822, 9.964], [3.979, 9.879, 10.278], [3.708, 4.437, 5.5], [0.706, 9.934, 9.214], [3.584, 1.677, 6.109], [2.356, 5.423, 11.981], [7.146, 3.866, 5.694], [2.856, 4.079, 9.858], [1.129, 7.271, 13.438], [8.589, 10.408, 9.534], [2.425, 6.434, 13.223], [5.812, 2.971, 5.464], [11.231, 1.329, 16.583], [2.458, 7.618, 22.031], [9.461, 7.618, 22.024], [5.961, 0.999, 20.553], [7.71, 3.664, 21.654], [9.46, 1.001, 20.555], [7.71, 5.134, 20.261], [11.213, 7.663, 20.068], [11.21, 3.663, 21.66], [11.619, 3.705, 16.123], [4.244, 7.921, 17.868], [2.477, 1.26, 18.444], [2.474, 10.518, 16.831], [7.712, 7.662, 20.068], [11.211, 5.134, 20.27], [6.091, 5.072, 16.639], [7.608, 6.368, 16.413], [5.846, 6.49, 18.374], [9.557, 10.616, 16.677], [9.461, 6.249, 20.551], [9.456, 4.811, 22.081], [9.254, 8.843, 17.473], [2.461, 6.251, 20.556], [2.396, 5.174, 16.756], [6.032, 3.789, 18.279], [2.384, 3.845, 18.328], [10.988, 2.269, 14.744], [4.195, 2.737, 18.018], [4.189, 4.163, 16.537], [9.391, 3.67, 17.92], [4.207, 2.415, 20.071], [4.209, 10.387, 20.27], [11.146, 2.775, 18.043], [7.752, 11.464, 16.614], [4.091, 9.378, 16.284], [2.458, 1.001, 20.557], [7.712, 2.411, 20.071], [7.731, 7.551, 17.947], [4.207, 7.665, 20.073], [9.559, 0.712, 14.675], [5.96, 6.25, 20.552], [2.609, 6.528, 18.341], [5.962, 7.616, 22.026], [1.792, 1.032, 13.971], [11.21, 10.386, 20.265], [5.961, 4.809, 22.079], [4.058, 1.412, 16.432], [7.711, 10.383, 20.264], [7.685, 2.592, 17.935], [9.537, 1.161, 18.441], [11.344, 9.372, 16.105], [2.46, 2.369, 22.031], [9.525, 6.586, 18.482], [11.152, 7.773, 17.824], [4.21, 3.663, 21.657], [5.856, 1.253, 18.354], [9.459, 10.06, 22.081], [2.457, 10.061, 22.082], [2.426, 9.01, 18.156], [5.701, 5.311, 14.532], [5.764, 10.68, 16.503], [4.209, 8.914, 21.658], [5.961, 10.058, 22.08], [2.461, 4.811, 22.084], [2.016, 0.941, 10.938], [9.461, 2.368, 22.03], [6.201, 8.94, 17.574], [5.96, 2.367, 22.026], [4.21, 5.136, 20.268], [11.21, 2.414, 20.074], [7.711, 8.912, 21.654], [11.209, 8.912, 21.654], [8.968, 2.135, 12.059], [11.38, 6.482, 16.412], [6.891, 4.878, 11.305], [0.85, 9.465, 13.556], [4.82, 9.229, 13.7], [10.038, 5.453, 13.016], [9.503, 5.1, 16.15], [4.252, 6.692, 16.161], [9.669, 8.915, 12.194], [8.416, 0.066, 12.487], [9.577, 3.549, 14.276], [7.7, 2.364, 14.192], [4.04, 2.013, 14.208], [7.213, 3.484, 16.066]]}, "notes_on_the_results": {"known_limit": "Where our DFT code holds a lanthanide's 4f shell in the core, it uses pslibrary's PAW files with an added f projector. That projector was set by agreement with VASP, so a repeat in VASP isn't wholly independent. "}, "run_times": ["melt and quench of 2 cells with the learned potential PET-MAD, 64 runs (158 atoms): 2,491 to 6,196 s each on 4 vCPUs (AMD EPYC, Intel Xeon).", "r²SCAN relaxation in our DFT code, 127 runs (158 atoms): 100 to 1,220 s each on 16 vCPUs (AMD EPYC, Intel Xeon).", "HSE06 single point in our DFT code, 4 runs (158 atoms): 748 to 918 s each on 16 vCPUs (Intel Xeon)."]}